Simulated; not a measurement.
{"material": "monolayer GaTe on RuAl(110)", "family": "contacts to monolayer semiconductors", "design": {"channel": "GaTe", "contact": "RuAl", "face": null}, "system": "monolayer GaTe on RuAl(110)", "channel": "GaTe", "contact": "RuAl", "contact_structure": "B2", "contact_face": "(110)", "method": "One unstrained sheet on a slab of the contact, relaxed in r²SCAN+rVV10 by our DFT code, with 0.1 eV of Gaussian smearing, from a structure that the learned potential PET-MAD had chosen and relaxed. The free sheet's HSE06 band edges, with spin–orbit shifts from r²SCAN in VASP, are placed by the electrostatic potential at the sheet's innermost atoms. The values are the cells' weighted mean.", "check_against_measurements": {"summary": "Against published spectra of 18 monolayers on clean conductors (such as those of Bruix et al.), hole barriers were 0.20 eV off (root mean square, and 0.64 at worst), and the change from one channel to another 0.13 eV off, while three monolayer transistors' electron barriers (Xing et al. and Liu et al.) were 0.16 to 0.63 eV under the calculated ones. The change from one contact to another is much less sure: in those spectra it was 0.23 eV off, no better than predicting no change (0.20), and in devices, mostly of thicker flakes that were calculated as one sheet, it was 0.34 eV off against 0.42, a gain that rests on one laboratory's series, with only 5 of 14 large calculated changes measured at half their size or more. One more measured contact gave no result, as its relaxation didn't settle. A later comparison, with one spectrum each of MoSSe, WSSe, PtTe₂, phosphorene, arsenene and PbI₂ (such as that of Sakano et al.), was worse: their hole barriers were 0.38 eV off (0.73 for phosphorene), and a change of channel 0.41 eV, against 0.73 for predicting none. Beyond those, only the dichalcogenides of Mo and W, PtSe₂, InSe and GaSe were compared. The other properties, the metallic compounds and most of the other contacts weren't.", "properties": {"electron barrier": {"bar": "missed, with an error of 0.23 eV in a change of contact in spectra, against 0.20 for predicting no change, though it met the bar in devices and, over all the spectra, for a change of channel", "least_change_taken_as_resolved": "0.45 eV"}, "hole barrier": {"bar": "missed, with an error of 0.23 eV in a change of contact in spectra, against 0.20 for predicting no change, though it met the bar in devices and, over all the spectra, for a change of channel", "least_change_taken_as_resolved": "0.45 eV"}}, "failed": {"a barrier's change between two contacts, against spectra": "an error in a change of 0.23 eV, against a bar of 0.40 and 0.20 for predicting no change, though it beat that against devices"}}, "limits": "This is an ideal, clean and static contact to an undoped sheet, unlike a metal that is evaporated straight onto one. The free sheet's edges are moved rigidly, which leaves out the contact's screening of the gap and the mixing of their states. Barriers read from transistors can be far lower. Only pure Fe, Co and Ni have spin, and no charge density wave is looked for, though a contact's free top layer can relax into one. The sheet can shift one thin slab's work function by up to about 0.3 eV.", "caution": "Some of these results are doubtful; see the notes after them.", "definitions": "The electron barrier is the sheet's conduction edge less the Fermi level, and the hole barrier the Fermi level less its valence edge. The spacing is between the two facing planes of atoms. The work of separation parts the two without letting either relax.", "free_sheet": {"structure": "GaSe type", "lattice_A": [4.064, 4.064], "ionisation_energy_eV": 5.626, "electron_affinity_eV": 3.504}, "values": {"electron_barrier_eV": 0.816, "hole_barrier_eV": 1.307, "work_function_of_slab_underside_eV": 4.883, "vacuum_level_change_on_adding_sheet_eV": -0.538, "rigid_work_of_separation_J_per_m2": 1.41, "spacing_between_outer_planes_A": 2.544}, "cells": [{"contact_thickness": "5 planes", "contact_strains": [0.0136, -0.0345], "area_A2": 85.81, "weight": 0.5, "values": {"electron_barrier_eV": 0.827, "hole_barrier_eV": 1.296, "work_function_of_slab_underside_eV": 4.886, "vacuum_level_change_on_adding_sheet_eV": -0.528, "rigid_work_of_separation_J_per_m2": 1.418, "spacing_between_outer_planes_A": 2.54}, "largest_force_eV_per_A": 0.015, "structure_from_learned_potential": {"cell_A": [[4.064, 0.0, 0.0], [-0.0, 21.116, 0.0], [0.0, 0.0, 30.179]], "symbols": ["Ga", "Ga", "Te", "Te", "Ga", "Ga", "Te", "Te", "Ga", "Ga", "Te", "Te", "Ga", "Ga", "Te", "Te", "Ga", "Ga", "Te", "Te", "Ga", "Ga", "Te", "Te", "Ru", "Ru", "Ru", "Ru", "Ru", "Ru", "Ru", "Al", "Al", "Al", "Al", "Al", "Al", "Al", "Ru", "Ru", "Ru", "Ru", "Ru", "Ru", "Ru", "Al", "Al", "Al", "Al", "Al", "Al", "Al", "Ru", "Ru", "Ru", "Ru", "Ru", "Ru", "Ru", "Al", "Al", "Al", "Al", "Al", "Al", "Al", "Ru", "Ru", "Ru", "Ru", "Ru", "Ru", "Ru", "Al", "Al", "Al", "Al", "Al", "Al", "Al", "Ru", "Ru", "Ru", "Ru", "Ru", "Ru", "Ru", "Al", "Al", "Al", "Al", "Al", "Al", "Al"], "positions_A": [[2.948, 13.988, 21.721], [2.828, 13.986, 19.271], [3.119, 16.375, 22.912], [3.486, 16.275, 17.866], [5.161, 17.527, 21.604], [5.459, 17.529, 19.152], [4.994, 19.881, 22.862], [4.656, 19.872, 17.859], [2.954, 21.082, 21.603], [2.686, 21.121, 19.157], [3.089, 23.372, 23.006], [3.263, 23.554, 18.077], [5.128, 24.618, 21.812], [5.266, 24.683, 19.387], [4.997, 26.916, 23.165], [4.853, 26.996, 18.133], [2.957, 28.104, 21.893], [2.861, 28.119, 19.456], [3.115, 30.44, 23.179], [3.276, 30.38, 18.134], [5.158, 31.586, 21.871], [5.261, 31.546, 19.438], [4.992, 33.972, 23.052], [4.812, 33.784, 18.072], [0.03, -0.048, 15.543], [-0.047, 2.958, 15.592], [0.043, 6.01, 15.603], [-0.042, 9.069, 15.603], [0.037, 12.12, 15.585], [-0.024, 15.139, 15.551], [0.005, 18.114, 15.718], [2.069, 19.588, 15.327], [2.014, 1.482, 15.371], [2.035, 4.507, 15.389], [2.03, 7.542, 15.392], [2.026, 10.578, 15.388], [2.043, 13.605, 15.375], [2.003, 16.615, 15.333], [2.032, 0.0, 13.357], [2.032, 3.017, 13.357], [2.032, 6.033, 13.357], [2.032, 9.05, 13.357], [2.032, 12.066, 13.357], [2.032, 15.083, 13.357], [2.032, 18.1, 13.357], [0.0, 19.608, 13.386], [0.0, 1.508, 13.386], [0.0, 4.525, 13.386], [0.0, 7.542, 13.386], [0.0, 10.558, 13.386], [0.0, 13.575, 13.386], [0.0, 16.591, 13.386], [0.0, 0.0, 11.245], [0.0, 3.017, 11.245], [0.0, 6.033, 11.245], [0.0, 9.05, 11.245], [0.0, 12.066, 11.245], [0.0, 15.083, 11.245], [0.0, 18.1, 11.245], [2.032, 19.608, 11.24], [2.032, 1.508, 11.24], [2.032, 4.525, 11.24], [2.032, 7.542, 11.24], [2.032, 10.558, 11.24], [2.032, 13.575, 11.24], [2.032, 16.591, 11.24], [2.032, 0.0, 9.134], [2.032, 3.017, 9.134], [2.032, 6.033, 9.134], [2.032, 9.05, 9.134], [2.032, 12.066, 9.134], [2.032, 15.083, 9.134], [2.032, 18.1, 9.134], [0.0, 19.608, 9.106], [0.0, 1.508, 9.106], [0.0, 4.525, 9.106], [0.0, 7.542, 9.106], [0.0, 10.558, 9.106], [0.0, 13.575, 9.106], [0.0, 16.591, 9.106], [0.0, 0.0, 7.0], [0.0, 3.017, 7.0], [0.0, 6.033, 7.0], [0.0, 9.05, 7.0], [0.0, 12.066, 7.0], [0.0, 15.083, 7.0], [0.0, 18.1, 7.0], [2.032, 19.608, 7.049], [2.032, 1.508, 7.049], [2.032, 4.525, 7.049], [2.032, 7.542, 7.049], [2.032, 10.558, 7.049], [2.032, 13.575, 7.049], [2.032, 16.591, 7.049]]}, "structure_after_dft": {"cell_A": [[4.064, 0.0, 0.0], [-0.0, 21.116, 0.0], [0.0, 0.0, 30.179]], "symbols": ["Ga", "Ga", "Te", "Te", "Ga", "Ga", "Te", "Te", "Ga", "Ga", "Te", "Te", "Ga", "Ga", "Te", "Te", "Ga", "Ga", "Te", "Te", "Ga", "Ga", "Te", "Te", "Ru", "Ru", "Ru", "Ru", "Ru", "Ru", "Ru", "Al", "Al", "Al", "Al", "Al", "Al", "Al", "Ru", "Ru", "Ru", "Ru", "Ru", "Ru", "Ru", "Al", "Al", "Al", "Al", "Al", "Al", "Al", "Ru", "Ru", "Ru", "Ru", "Ru", "Ru", "Ru", "Al", "Al", "Al", "Al", "Al", "Al", "Al", "Ru", "Ru", "Ru", "Ru", "Ru", "Ru", "Ru", "Al", "Al", "Al", "Al", "Al", "Al", "Al", "Ru", "Ru", "Ru", "Ru", "Ru", "Ru", "Ru", "Al", "Al", "Al", "Al", "Al", "Al", "Al"], "positions_A": [[2.933, 13.955, 21.734], [2.777, 14.044, 19.268], [3.157, 16.309, 22.982], [3.499, 16.336, 17.844], [5.202, 17.459, 21.692], [5.477, 17.511, 19.236], [4.98, 19.841, 22.88], [4.667, 19.833, 17.84], [2.938, 21.034, 21.627], [2.689, 21.07, 19.169], [3.111, 23.327, 22.996], [3.272, 23.497, 18.059], [5.152, 24.576, 21.814], [5.282, 24.654, 19.382], [4.986, 26.876, 23.142], [4.841, 26.965, 18.122], [2.942, 28.064, 21.89], [2.846, 28.12, 19.45], [3.138, 30.404, 23.143], [3.286, 30.381, 18.122], [5.184, 31.55, 21.854], [5.282, 31.593, 19.416], [4.979, 33.926, 23.037], [4.772, 33.831, 18.046], [0.031, -0.051, 15.528], [-0.034, 2.944, 15.572], [0.034, 6.002, 15.58], [-0.034, 9.072, 15.578], [0.029, 12.132, 15.56], [-0.02, 15.143, 15.544], [-0.005, 18.116, 15.743], [2.07, 19.585, 15.305], [2.018, 1.48, 15.34], [2.037, 4.497, 15.364], [2.031, 7.541, 15.369], [2.027, 10.587, 15.367], [2.046, 13.605, 15.349], [1.997, 16.621, 15.311], [2.032, 0.0, 13.319], [2.032, 3.017, 13.319], [2.032, 6.033, 13.319], [2.032, 9.05, 13.319], [2.032, 12.066, 13.319], [2.032, 15.083, 13.319], [2.032, 18.1, 13.319], [0.0, 19.608, 13.408], [0.0, 1.508, 13.408], [0.0, 4.525, 13.408], [0.0, 7.542, 13.408], [0.0, 10.558, 13.408], [0.0, 13.575, 13.408], [0.0, 16.591, 13.408], [0.0, 0.0, 11.262], [0.0, 3.017, 11.262], [0.0, 6.033, 11.262], [0.0, 9.05, 11.262], [0.0, 12.066, 11.262], [0.0, 15.083, 11.262], [0.0, 18.1, 11.262], [2.032, 19.608, 11.217], [2.032, 1.508, 11.217], [2.032, 4.525, 11.217], [2.032, 7.542, 11.217], [2.032, 10.558, 11.217], [2.032, 13.575, 11.217], [2.032, 16.591, 11.217], [2.032, 0.0, 9.126], [2.032, 3.017, 9.126], [2.032, 6.033, 9.126], [2.032, 9.05, 9.126], [2.032, 12.066, 9.126], [2.032, 15.083, 9.126], [2.032, 18.1, 9.126], [0.0, 19.608, 9.15], [0.0, 1.508, 9.15], [0.0, 4.525, 9.15], [0.0, 7.542, 9.15], [0.0, 10.558, 9.15], [0.0, 13.575, 9.15], [0.0, 16.591, 9.15], [0.0, 0.0, 7.026], [0.0, 3.017, 7.026], [0.0, 6.033, 7.026], [0.0, 9.05, 7.026], [0.0, 12.066, 7.026], [0.0, 15.083, 7.026], [0.0, 18.1, 7.026], [2.032, 19.608, 7.034], [2.032, 1.508, 7.034], [2.032, 4.525, 7.034], [2.032, 7.542, 7.034], [2.032, 10.558, 7.034], [2.032, 13.575, 7.034], [2.032, 16.591, 7.034]]}}, {"contact_thickness": "6 planes", "contact_strains": [0.0136, -0.0345], "area_A2": 85.81, "weight": 0.5, "values": {"electron_barrier_eV": 0.805, "hole_barrier_eV": 1.318, "work_function_of_slab_underside_eV": 4.879, "vacuum_level_change_on_adding_sheet_eV": -0.548, "rigid_work_of_separation_J_per_m2": 1.403, "spacing_between_outer_planes_A": 2.547}, "largest_force_eV_per_A": 0.007, "structure_from_learned_potential": {"cell_A": [[4.064, 0.0, 0.0], [-0.0, 21.116, 0.0], [0.0, 0.0, 32.302]], "symbols": ["Ga", "Ga", "Te", "Te", "Ga", "Ga", "Te", "Te", "Ga", "Ga", "Te", "Te", "Ga", "Ga", "Te", "Te", "Ga", "Ga", "Te", "Te", "Ga", "Ga", "Te", "Te", "Ru", "Ru", "Ru", "Ru", "Ru", "Ru", "Ru", "Al", "Al", "Al", "Al", "Al", "Al", "Al", "Ru", "Ru", "Ru", "Ru", "Ru", "Ru", "Ru", "Al", "Al", "Al", "Al", "Al", "Al", "Al", "Ru", "Ru", "Ru", "Ru", "Ru", "Ru", "Ru", "Al", "Al", "Al", "Al", "Al", "Al", "Al", "Ru", "Ru", "Ru", "Ru", "Ru", "Ru", "Ru", "Al", "Al", "Al", "Al", "Al", "Al", "Al", "Ru", "Ru", "Ru", "Ru", "Ru", "Ru", "Ru", "Al", "Al", "Al", "Al", "Al", "Al", "Al", "Ru", "Ru", "Ru", "Ru", "Ru", "Ru", "Ru", "Al", "Al", "Al", "Al", "Al", "Al", "Al"], "positions_A": [[2.94, 13.992, 23.842], [2.827, 13.989, 21.393], [3.116, 16.377, 25.032], [3.482, 16.277, 19.991], [5.159, 17.532, 23.728], [5.455, 17.528, 21.277], [4.987, 19.881, 24.991], [4.657, 19.873, 19.982], [2.946, 21.08, 23.729], [2.684, 21.116, 21.282], [3.084, 23.37, 25.131], [3.256, 23.549, 20.198], [5.123, 24.615, 23.934], [5.259, 24.677, 21.509], [4.992, 26.914, 25.286], [4.85, 26.993, 20.257], [2.952, 28.102, 24.014], [2.858, 28.116, 21.578], [3.107, 30.439, 25.302], [3.269, 30.379, 20.257], [5.149, 31.584, 23.994], [5.253, 31.545, 21.562], [4.983, 33.974, 25.169], [4.811, 33.785, 20.197], [0.03, -0.048, 17.666], [-0.047, 2.958, 17.713], [0.043, 6.009, 17.726], [-0.041, 9.068, 17.726], [0.038, 12.12, 17.709], [-0.024, 15.139, 17.676], [0.004, 18.115, 17.837], [2.067, 19.588, 17.447], [2.014, 1.481, 17.49], [2.036, 4.507, 17.509], [2.03, 7.541, 17.512], [2.026, 10.578, 17.509], [2.043, 13.605, 17.496], [2.002, 16.615, 17.453], [2.032, 0.0, 15.477], [2.032, 3.017, 15.477], [2.032, 6.033, 15.477], [2.032, 9.05, 15.477], [2.032, 12.066, 15.477], [2.032, 15.083, 15.477], [2.032, 18.1, 15.477], [0.0, 19.608, 15.516], [0.0, 1.508, 15.516], [0.0, 4.525, 15.516], [0.0, 7.542, 15.516], [0.0, 10.558, 15.516], [0.0, 13.575, 15.516], [0.0, 16.591, 15.516], [0.0, 0.0, 13.381], [0.0, 3.017, 13.381], [0.0, 6.033, 13.381], [0.0, 9.05, 13.381], [0.0, 12.066, 13.381], [0.0, 15.083, 13.381], [0.0, 18.1, 13.381], [2.032, 19.608, 13.354], [2.032, 1.508, 13.354], [2.032, 4.525, 13.354], [2.032, 7.542, 13.354], [2.032, 10.558, 13.354], [2.032, 13.575, 13.354], [2.032, 16.591, 13.354], [2.032, 0.0, 11.233], [2.032, 3.017, 11.233], [2.032, 6.033, 11.233], [2.032, 9.05, 11.233], [2.032, 12.066, 11.233], [2.032, 15.083, 11.233], [2.032, 18.1, 11.233], [0.0, 19.608, 11.262], [0.0, 1.508, 11.262], [0.0, 4.525, 11.262], [0.0, 7.542, 11.262], [0.0, 10.558, 11.262], [0.0, 13.575, 11.262], [0.0, 16.591, 11.262], [0.0, 0.0, 9.144], [0.0, 3.017, 9.144], [0.0, 6.033, 9.144], [0.0, 9.05, 9.144], [0.0, 12.066, 9.144], [0.0, 15.083, 9.144], [0.0, 18.1, 9.144], [2.032, 19.608, 9.098], [2.032, 1.508, 9.098], [2.032, 4.525, 9.098], [2.032, 7.542, 9.098], [2.032, 10.558, 9.098], [2.032, 13.575, 9.098], [2.032, 16.591, 9.098], [2.032, 0.0, 7.0], [2.032, 3.017, 7.0], [2.032, 6.033, 7.0], [2.032, 9.05, 7.0], [2.032, 12.066, 7.0], [2.032, 15.083, 7.0], [2.032, 18.1, 7.0], [0.0, 19.608, 7.056], [0.0, 1.508, 7.056], [0.0, 4.525, 7.056], [0.0, 7.542, 7.056], [0.0, 10.558, 7.056], [0.0, 13.575, 7.056], [0.0, 16.591, 7.056]]}, "structure_after_dft": {"cell_A": [[4.064, 0.0, 0.0], [-0.0, 21.116, 0.0], [0.0, 0.0, 32.302]], "symbols": ["Ga", "Ga", "Te", "Te", "Ga", "Ga", "Te", "Te", "Ga", "Ga", "Te", "Te", "Ga", "Ga", "Te", "Te", "Ga", "Ga", "Te", "Te", "Ga", "Ga", "Te", "Te", "Ru", "Ru", "Ru", "Ru", "Ru", "Ru", "Ru", "Al", "Al", "Al", "Al", "Al", "Al", "Al", "Ru", "Ru", "Ru", "Ru", "Ru", "Ru", "Ru", "Al", "Al", "Al", "Al", "Al", "Al", "Al", "Ru", "Ru", "Ru", "Ru", "Ru", "Ru", "Ru", "Al", "Al", "Al", "Al", "Al", "Al", "Al", "Ru", "Ru", "Ru", "Ru", "Ru", "Ru", "Ru", "Al", "Al", "Al", "Al", "Al", "Al", "Al", "Ru", "Ru", "Ru", "Ru", "Ru", "Ru", "Ru", "Al", "Al", "Al", "Al", "Al", "Al", "Al", "Ru", "Ru", "Ru", "Ru", "Ru", "Ru", "Ru", "Al", "Al", "Al", "Al", "Al", "Al", "Al"], "positions_A": [[2.929, 13.937, 23.857], [2.759, 14.015, 21.401], [3.146, 16.33, 25.038], [3.526, 16.275, 19.964], [5.19, 17.487, 23.751], [5.51, 17.518, 21.293], [4.976, 19.848, 24.981], [4.638, 19.868, 19.958], [2.934, 21.06, 23.744], [2.656, 21.097, 21.294], [3.101, 23.341, 25.133], [3.262, 23.523, 20.195], [5.142, 24.592, 23.952], [5.274, 24.67, 21.521], [4.976, 26.889, 25.281], [4.832, 26.971, 20.251], [2.932, 28.073, 24.024], [2.836, 28.114, 21.583], [3.126, 30.41, 25.284], [3.271, 30.37, 20.252], [5.173, 31.554, 23.995], [5.265, 31.567, 21.556], [4.973, 33.932, 25.179], [4.761, 33.797, 20.188], [0.028, -0.054, 17.64], [-0.037, 2.944, 17.696], [0.034, 6.003, 17.702], [-0.037, 9.07, 17.702], [0.029, 12.131, 17.688], [-0.017, 15.148, 17.649], [-0.005, 18.116, 17.843], [2.068, 19.587, 17.432], [2.016, 1.48, 17.47], [2.037, 4.497, 17.492], [2.03, 7.54, 17.496], [2.025, 10.586, 17.494], [2.045, 13.606, 17.48], [2.0, 16.62, 17.44], [2.032, 0.0, 15.453], [2.032, 3.017, 15.453], [2.032, 6.033, 15.453], [2.032, 9.05, 15.453], [2.032, 12.066, 15.453], [2.032, 15.083, 15.453], [2.032, 18.1, 15.453], [0.0, 19.608, 15.525], [0.0, 1.508, 15.525], [0.0, 4.525, 15.525], [0.0, 7.542, 15.525], [0.0, 10.558, 15.525], [0.0, 13.575, 15.525], [0.0, 16.591, 15.525], [0.0, 0.0, 13.382], [0.0, 3.017, 13.382], [0.0, 6.033, 13.382], [0.0, 9.05, 13.382], [0.0, 12.066, 13.382], [0.0, 15.083, 13.382], [0.0, 18.1, 13.382], [2.032, 19.608, 13.346], [2.032, 1.508, 13.346], [2.032, 4.525, 13.346], [2.032, 7.542, 13.346], [2.032, 10.558, 13.346], [2.032, 13.575, 13.346], [2.032, 16.591, 13.346], [2.032, 0.0, 11.227], [2.032, 3.017, 11.227], [2.032, 6.033, 11.227], [2.032, 9.05, 11.227], [2.032, 12.066, 11.227], [2.032, 15.083, 11.227], [2.032, 18.1, 11.227], [0.0, 19.608, 11.27], [0.0, 1.508, 11.27], [0.0, 4.525, 11.27], [0.0, 7.542, 11.27], [0.0, 10.558, 11.27], [0.0, 13.575, 11.27], [0.0, 16.591, 11.27], [0.0, 0.0, 9.162], [0.0, 3.017, 9.162], [0.0, 6.033, 9.162], [0.0, 9.05, 9.162], [0.0, 12.066, 9.162], [0.0, 15.083, 9.162], [0.0, 18.1, 9.162], [2.032, 19.608, 9.114], [2.032, 1.508, 9.114], [2.032, 4.525, 9.114], [2.032, 7.542, 9.114], [2.032, 10.558, 9.114], [2.032, 13.575, 9.114], [2.032, 16.591, 9.114], [2.032, 0.0, 7.02], [2.032, 3.017, 7.02], [2.032, 6.033, 7.02], [2.032, 9.05, 7.02], [2.032, 12.066, 7.02], [2.032, 15.083, 7.02], [2.032, 18.1, 7.02], [0.0, 19.608, 7.062], [0.0, 1.508, 7.062], [0.0, 4.525, 7.062], [0.0, 7.542, 7.062], [0.0, 10.558, 7.062], [0.0, 13.575, 7.062], [0.0, 16.591, 7.062]]}}], "notes_on_the_results": {"notes": ["the sheet is chemically bound, by over 1 J/m², so mixed states may lie in its gap, and the barriers only say where the free sheet's edges would lie"]}, "run_times": ["starting structure from the learned potential PET-MAD, 2 runs (94 to 108 atoms): 60 to 84 s each on 16 vCPUs (AMD EPYC).", "r²SCAN+rVV10 relaxation in our DFT code (94 atoms): 1,300 s on 16 vCPUs (Intel Xeon).", "r²SCAN+rVV10 single point in our DFT code, 2 runs (94 to 108 atoms): 225 to 343 s each on 60 vCPUs (AMD EPYC, Intel Xeon).", "r²SCAN+rVV10 single points on the whole and its two parts in our DFT code (94 atoms): 1,177 s on 16 vCPUs (Intel Xeon).", "r²SCAN+rVV10 relaxation in our DFT code (108 atoms): 624 s on 60 vCPUs (Intel Xeon).", "r²SCAN+rVV10 single points on the whole and its two parts in our DFT code (108 atoms): 475 s on 60 vCPUs (Intel Xeon)."]}